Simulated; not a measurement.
{"formula": "Ag3Sn2Si3P6", "space_group": "I-43m", "property": "point defect", "of": {"defect": "P vacancy"}, "method": {"name": "DD-RSH-CAM supercell at one k-point, with the atoms held where r²SCAN left them after a search in PBEsol, and corrected for its size", "program": "VASP 6.6.1, with our DFT code for the band gap and the permittivities, our DFT code for the step to the valence-band top, our DFT code for the search for higher spins, and pydefect 0.10.1 for the correction", "known_error": "This sort of defect wasn't checked systematically, but donors' levels deeper than 0.1 eV were 0.4 eV from measured ones on average, and anion vacancies' 0.2 eV. Any check of this hybrid's levels against measurement, here or in the notes, used r²SCAN's step from the supercell's highest filled level to the valence-band top. None was repeated with the hybrid's own step, which is used here. That step is calculated in our DFT code, and is taken to be the same in VASP."}, "notes": ["Those differ slightly, which adds to the error of any difference between the runs, and can by itself fail a check.", "Charges from +3 to −3 were calculated, in a supercell of 56 atoms whose images lie 10.4 Å apart. There, at one mean-value k-point, away from Γ, VASP relaxed 22 defect structures with PBEsol, and then, with r²SCAN, the best at each charge that the defect held. A relaxation stops, often at its first step in the second functional, once it is predicted to gain under 4 meV more in the first or 8 meV in the second, and that gain is counted. One that runs out of steps may have up to 50 meV left. The size correction (after Kumagai and Oba) uses a static permittivity of 19.6, from our DFT code's perturbation theory with r²SCAN. That functional gives this crystal a direct gap of only 0.40 eV, so the permittivity is a rough one, from a coarse k-mesh that avoids the points of high symmetry.", "A shallow level's depth isn't the hybrid's own, since the model takes its mass and permittivity from the study in r²SCAN."], "caution": "Some of these results are doubtful; see the notes after them.", "structure": {"cell": {"a": 10.407}, "sites": [["Ag", "12e", 0.1966, 0, 0], ["Sn", "8c", 0.2053, 0.2053, 0.2053], ["Si", "12d", 0.25, 0.5, 0], ["P", "24g", 0.1257, 0.1257, 0.6266]], "relaxed_in": "r²SCAN", "starting_structure": "a measured one from the Crystallography Open Database"}, "values": {"host_band_gap_eV": 0.4, "stable_charges": [0, -1, -2, -3], "transition_levels": [{"charges": "0/-1", "above_valence_band_eV": 0.02, "below_conduction_band_eV": 0.38, "kind": "shallow acceptor"}, {"charges": "-1/-2", "above_valence_band_eV": null, "below_conduction_band_eV": null}, {"charges": "-2/-3", "above_valence_band_eV": null, "below_conduction_band_eV": null}]}, "ground_state": {"method": "r²SCAN", "program": "our DFT code", "energy_above_hull_meV_per_atom": 0, "magnetic_order": "none"}, "notes_on_the_results": {"notes": ["VASP then ran DD-RSH-CAM on four of the defect's structures and on the perfect cell, with the atoms held. Those are the states that were stable in r²SCAN or might become so, and the hybrid hasn't tested any other charge. The valence-band top is the perfect cell's highest level, moved by DD-RSH-CAM's own step from its k-point to the true top, and the gap of 0.4 eV is DD-RSH-CAM's by our DFT code. These values leave out spin–orbit coupling, which hardly changes the ground state's gap. The step from the perfect cell's highest filled level to the valence-band top is 0.07 eV, by two DD-RSH-CAM runs in our DFT code on r²SCAN's structures: the perfect supercell at its one k-point, and the crystal's own cell on a k-mesh. Having only one k-point shifts that level, usually downwards through the exact exchange, and counting the step from it cancels that error. DD-RSH-CAM's share of exact exchange falls from 100% at short range to 5% at long range, which is the inverse of the crystal's electronic permittivity, and is half way between at 0.4 Å.", "A carrier is widely spread in the hybrid. In so small a cell its exchange with itself and the size correction then make its level too deep, so that isn't settled. In our tests such acceptors came out 0.15 to 0.35 eV deeper than measured.", "As the Fermi level rises through the gap, the defect's charge goes from 0 to −1, then −2, then −3. (0/−1) is shallow: no deeper state of its hole was found, and a hydrogen-like model with a calculated band mass of 0.67 free-electron masses binds it by roughly 0.024 eV. (−1/−2) isn't settled, and came out 0.11 eV above the valence-band top and 0.30 eV below the conduction-band bottom. (−2/−3) isn't settled, and came out 0.12 eV above the valence-band top and 0.28 eV below the conduction-band bottom. No positive state was found to be stable in the gap.", "Counting from the valence-band top, the study from r²SCAN's energies, in HSE06's gap of 0.5 eV, has (0/−1) shallow, about 0.024 eV from the valence-band top by a hydrogen-like model; (−1/−2) at 0.09 eV; (−2/−3) at 0.18 eV. That puts (−1/−2) 0.42 eV and (−2/−3) 0.33 eV below HSE06's conduction-band bottom.", "At a charge of −1, one Sn atom nearby moves 2.2 Å, into the empty site, and then has 2 Si at 2.66 Å, 1 Ag at 2.75 Å and 2 P at 2.89 Å. At a charge of −2, with one unpaired electron and 35% of the atoms' spin on one Sn, one Sn atom nearby moves 2.0 Å, into the empty site, and then has 2 Si at 2.64 Å, 1 Ag at 2.79 Å and 2 P at 2.92 Å. At a charge of −3, one Sn atom nearby moves 1.7 Å towards the site, and then has 2 Si at 2.66 Å, 2 P at 2.89 Å and 1 Ag at 2.92 Å.", "Where a closed shell's last filled and first empty orbitals lay close in energy and were at least partly localised, our DFT code relaxed it in r²SCAN both without spin and as a triplet. For the charge of −1, where they lay 0.33 eV apart, the triplet puts a hole into the valence band, and so isn't counted as a state of the defect; its total energy is 0.16 eV higher than the closed shell's. Our DFT code then ran DD-RSH-CAM on both spins, each held at its own structure in r²SCAN. In DD-RSH-CAM the triplet at −1 puts a carrier into a band. At the closed shell's structure instead, the triplet puts a carrier into a band. No state with opposed spins and no net moment was sought.", "At a charge of −1 and −2 a carrier has a wide orbital, which in so small a cell gains up to 0.09 eV too much by exchange with itself, so it may be bound that much less.", "That near the conduction-band bottom, and at so high a charge, (−1/−2) and (−2/−3) may not lie in the gap at all, given the error of the correction for the cell's size.", "At a charge of −1 and −2 it has in effect become Sn on P's site beside a vacancy of Sn. No barrier to that change was calculated, so a plain vacancy may persist, with other levels. Only the nearest neighbours are listed, so longer bonds may be left out.", "The remaining notes are on the crystal's structure and ground state.", "In r²SCAN, a gap as narrow as this crystal's is often half the real one, or less."]}, "run_times": {"this_property": ["Our DFT code, r²SCAN DFPT permittivity and Born charges with their ground state (28 atoms, 4×4×4 k-mesh, further k-points of its own for the field's response): 4.1 min on 16 vCPUs (AMD EPYC).", "Our DFT code, RPA@r²SCAN dielectric matrix at one q-point with its ground state (28 atoms, 1 k-point, 2,351 empty bands, 100 eV screening cutoff): 59 s on 16 vCPUs (AMD EPYC).", "Our DFT code, DD-RSH-CAM single point (28 atoms, 3×3×3 k-mesh): 1.8 min on 16 vCPUs (AMD EPYC).", "Our DFT code, DD-RSH-CAM's screened stand-in single point with band energies (28 atoms, 3×3×3 k-mesh, bands at 2 k-points): 3.1 min on 16 vCPUs (AMD EPYC).", "Our DFT code, r²SCAN single point (28 atoms, 3×3×3 k-mesh): 10 s on 4 vCPUs (Intel Xeon 6975P-C).", "Our DFT code, HSE06 single point with band energies (28 atoms, 3×3×3 k-mesh, bands at 2 k-points): 2.4 min on 16 vCPUs (AMD EPYC).", "Our DFT code, r²SCAN single point with band energies (28 atoms, 32 k-points, bands at 4 k-points): 20 s on 4 vCPUs (AMD EPYC 9R45).", "Our DFT code, r²SCAN DFPT permittivity and Born charges with their ground state (28 atoms, 3×3×3 k-mesh): 5.4 min on 16 vCPUs (AMD EPYC).", "Our DFT code, r²SCAN DFPT Γ-point phonons with their ground state (28 atoms, 3×3×3 k-mesh): 3.0 min on one H100 GPU.", "pydefect, finite-size charge corrections, 30 runs: 2 to 4 s each on 4 vCPUs, summing to 66 s.", "Our DFT code, r²SCAN relaxation of a supercell's atoms, to compare its spins, 2 runs (55 atoms, 1 k-point): 48 s (3 steps) and 3.0 min (spin-polarised, 5 steps) on 4 vCPUs (Intel Xeon).", "Our DFT code, DD-RSH-CAM single point of a supercell, to compare its spins, 3 runs (55 atoms, 1 k-point): from 3.4 min to 6.8 min (spin-polarised) on 4 vCPUs (Intel Xeon), summing to 16 min.", "Our DFT code, DD-RSH-CAM single point of the perfect supercell for the step to the valence-band top (56 atoms, 1 k-point): 21 s on 16 vCPUs (Intel Xeon).", "Our DFT code, DD-RSH-CAM single point with band edges for the step to the valence-band top (28 atoms, 64 k-points): 2.5 min on 16 vCPUs (Intel Xeon).", "Its runs, timed or not, include those on the perfect crystal, and the semilocal search for the defect's structures."]}}